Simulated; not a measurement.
{"formula": "CdSnP2", "space_group": "I-42d", "property": "relaxed structure and ground state", "method": {"name": "r²SCAN", "program": "dft", "spin_orbit_shift_from": {"band gap": "r²SCAN+SOC", "formation energy": "r²SCAN+SOC"}, "in_general": "The crystal is relaxed with density functional theory in a plane-wave PAW code, using r²SCAN, a meta-GGA functional, with spin. DFT starts from a learned potential's guess (PET-MAD or PET-OMat) where that lies near the starting structure, and from the starting structure too where the guess goes far. A few collinear magnetic orders are tried wherever a moment survives, and the relaxation keeps the starting symmetry unless such an order lowers it. All this is at 0 K, for perfectly ordered crystals, without zero-point energy, spin–orbit coupling, a Hubbard U or long-range dispersion forces."}, "structure": {"cell": {"a": 5.933, "c": 11.598}, "sites": [["Cd", "4a", 0, 0, 0], ["Sn", "4b", 0, 0, 0.5], ["P", "8d", 0.2577, 0.25, 0.125]], "relaxed_in": "r²SCAN", "starting_structure": "a calculated one from the Materials Project", "before_relaxation": {"space_group": "I-42d", "cell": {"a": 5.931, "c": 11.618}, "sites": [["Cd", "4a", 0, 0, 0], ["Sn", "4b", 0, 0, 0.5], ["P", "8d", 0.2582, 0.25, 0.125]]}}, "values": {"volume_Å3_per_atom": 25.52, "density_g_per_cm3": 4.77, "formation_energy_eV_per_atom": -0.179, "cohesive_energy_eV_per_atom": 2.95, "band_gap_eV": 0.78, "least_direct_gap_eV": 0.78, "formation_energy_with_spin_orbit_eV_per_atom": -0.177, "band_gap_with_spin_orbit_eV": 0.78, "magnetic_order": "none"}, "notes_on_the_results": {"notes": ["Relaxed CdSnP₂: space group I-42d, 8 atoms in the primitive cell, 25.52 Å³ per atom, 4.77 g/cm³", "Neighbours: Cd has 4 P at 2.58 Å [CdP₄ tetrahedron]. Sn has 4 P at 2.52 Å [SnP₄ tetrahedron]. P has 2 Sn at 2.52 Å and 2 Cd at 2.58 Å.", "Formation energy: −0.179 eV per atom, from hcp Cd (space group P6_3/mmc), grey Sn (space group Fd-3m) and black P (space group Cmce; measured enthalpies usually start from red P or else from white P, which lies higher).", "Magnetism: no moments survive from a start with parallel spins.", "Band gap (r²SCAN): 0.78 eV, direct, at Γ.", "Band gap in r²SCAN, with spin–orbit coupling: 0.78 eV, against 0.78 eV without it. With it the gap is direct, or nearly so.", "In r²SCAN the coupling raises the formation energy by 0.002 eV per atom, to −0.177."]}, "run_times": {"this_calculation": ["r²SCAN single point, 4 runs (8 atoms): from 5 s (75 k-points) to 19 s (75 k-points, spin-polarised) on 4 vCPUs (AMD EPYC), summing to 41 s.", "r²SCAN relaxation (8 atoms, 5×5×5 k-mesh, 4 steps): 35 s on 4 vCPUs (Intel Xeon).", "r²SCAN single point with band energies, 2 runs (8 atoms, 147 k-points): 7 s (bands at 3 k-points) and 15 s (bands at 70 k-points) on 4 vCPUs (AMD EPYC).", "r²SCAN+SOC single point with band energies (8 atoms, 75 k-points, bands at 9 k-points): 34 s on 4 vCPUs (AMD EPYC).", "Together these used 8.8 vCPU-minutes."]}}